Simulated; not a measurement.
{"formula": "ZnMoTeO6", "space_group": "P2_12_12", "property": "relaxed structure and formation energy", "method": {"name": "r²SCAN+rVV10", "program": "dft", "known_error": "On layered crystals in our tests, it missed measured formation enthalpies by 0.08 eV per atom and volumes by 1.9% on average. Its competing phases and elements may have used any of our builds. Put on one zero, their energies agreed within 0.13 meV per atom in nine of ten, but about one magnetic run in fifty ended in another state."}, "notes": ["A learned potential took the relaxation's first steps, and DFT finished it. No distortion of lower symmetry was looked for, except any that an order of spins or orbitals brings, so the crystal may be unstable against one.", "The values with spin–orbit coupling rest on a further run, with no atom moved. All the others leave it out.", "The hull is built from a list of measured and predicted phases of these elements, in the same method. Most of those were relaxed by a learned potential and then loosely by DFT, which in a few left the potential's cell as it was.", "In our tests the cohesive energies of 22 transition metals missed by 0.4 eV per atom on average, and a compound carries its elements' errors in proportion.", "A label such as O1 counts that element's sites, in the structure's order.", "The formation energy is relative to hcp Zn, bcc Mo, trigonal Te and O₂ molecules.", "Our list of phases has no other structure of this formula, so none was compared.", "In a wide-gap oxide of Ti, V, Nb, Ta, Mo or W, the gap in r²SCAN+rVV10 is typically 0 to 15% below the measured edge of absorption, by our tests."], "values": {"formation_energy_eV_per_atom": -1.713, "energy_above_hull_meV_per_atom": 13, "cohesive_energy_eV_per_atom": 4.74, "band_gap_eV": 3.26, "gap_is_direct": false, "least_direct_gap_eV": 3.32, "density_g_per_cm3": 5.52, "volume_Å3_per_atom": 12.88, "magnetic_order": "none", "formation_energy_with_spin_orbit_eV_per_atom": -1.706, "band_gap_with_spin_orbit_eV": 3.23, "least_direct_gap_with_spin_orbit_eV": 3.3, "dimensions_of_bonding": 2, "is_polar": false, "nearest_neighbours_Å": {"Mo–O": 1.71, "Te–O": 1.91, "Zn–O": 2.02}, "neighbours": {"Zn": "6 O (2 at 2.02, 2 at 2.17 and 2 at 2.21 Å) [ZnO₆ octahedron, angles 73 to 110°]", "Mo": "4 O (2 at 1.71 and 2 at 1.86 Å) [MoO₄ tetrahedron, angles 106 to 121°]", "Te": "4 O (2 at 1.91 and 2 at 2.10 Å)", "O1": "1 Mo at 1.71 Å", "O2": "1 Te at 1.91 Å and 2 Zn at 2.02 and 2.17 Å", "O3": "1 Mo at 1.86 Å, 1 Te at 2.10 Å and 1 Zn at 2.21 Å"}, "shortest_distances_of_other_pairs_Å": {"Zn–Mo": 3.56, "Zn–Zn": 3.65}, "lowest_mixture_of_other_formulas": [{"formula": "ZnMoO4", "space_group": "P2/c", "share_of_atoms": 0.667, "formation_energy_eV_per_atom": -2.029, "structure_is_from": "the Materials Project"}, {"formula": "TeO2", "space_group": "P4_32_12", "share_of_atoms": 0.333, "formation_energy_eV_per_atom": -1.121, "structure_is_from": "the Materials Project"}], "energy_above_that_mixture_meV_per_atom": 13}, "measured": ["Measured at an unlisted temperature: a = 5.044 Å, b = 5.264 Å and c = 8.919 Å (Zhao et al., RSC Advances, 2013; COD 7238955). The relaxed volume is 2.1% smaller. In the measured cell, the relaxed fractional coordinates put every atom within 0.05 Å of its measured place.", "Measured: density 5.3 g/cm³ (orthorhombic, directly measured, not from cell).", "Measured: volume 13.16 Å³/atom (293 K, diffraction)."], "structure": {"cell": {"a": 5.019, "b": 5.241, "c": 8.812}, "sites": [["Zn", "2a", 0, 0, 0.0237], ["Mo", "2b", 0, 0.5, 0.6892], ["Te", "2b", 0, 0.5, 0.2478], ["O", "4c", 0.1523, 0.2845, 0.5721], ["O", "4c", 0.2238, 0.6745, 0.1072], ["O", "4c", 0.2367, 0.1772, 0.2068]], "relaxed_in": "r²SCAN+rVV10", "before_relaxation": {"source": "a measured one from the Crystallography Open Database", "space_group": "P2_12_12", "cell": {"a": 5.044, "b": 5.264, "c": 8.919}, "sites": [["Zn", "2a", 0, 0, 0.0236], ["Mo", "2b", 0, 0.5, 0.6899], ["Te", "2b", 0, 0.5, 0.2448], ["O", "4c", 0.1526, 0.2858, 0.571], ["O", "4c", 0.2223, 0.6742, 0.109], ["O", "4c", 0.2392, 0.1792, 0.2114]]}}, "notes_on_the_results": {"notes": ["Through its 6 O, Zn shares edges with 2 Te, and corners with 4 Zn (Zn–O–Zn 121°), 2 Mo and 2 Te. Through its 4 O, Mo shares corners with 2 Zn and 2 Te. Through its 4 O, Te shares edges with 2 Zn, and corners with 2 Zn and 2 Mo.", "The strongest bonds, judged by their lengths, form layers, and the shortest contact between those is O–O at 2.84 Å.", "The ZnMoO₄ in the mixture lies 37 meV per atom below a measured form, which is in space group P-1 (COD 1528282).", "The relaxed crystal is itself among the listed phases, one from the Materials Project, and the Materials Project or the COD lists a sample in its space group.", "No moments survive from a start with parallel spins.", "The band gap is indirect, from a point near k = (0.36, 0.42, 0.5) to a point near k = (0.48, 0, 0.44). The least direct gap lies at a point near k = (0.44, 0, 0.5). Here k is in the reciprocal axes of the conventional cell."]}, "run_times": {"relaxation_and_ground_state": ["r²SCAN+rVV10 single point, 2 runs (18 atoms): 8 s (36 k-points) and 29 s (48 k-points, spin-polarised) on 4 vCPUs.", "r²SCAN+rVV10 relaxation (18 atoms, 48 k-points, 9 steps): 64 s on 4 vCPUs (Intel Xeon Platinum 8259CL).", "r²SCAN+rVV10 relaxation (18 atoms, 150 k-points, 2 steps): 13 s on 16 vCPUs (Intel Xeon).", "r²SCAN+rVV10 single point with band energies, 3 runs (18 atoms, 48 k-points): from 19 s (bands at 46 k-points) to 27 s (bands at 71 k-points) on 4 vCPUs, summing to 66 s.", "r²SCAN+rVV10+SOC single point with band energies (18 atoms, 36 k-points, bands at 14 k-points): 17 s on 16 vCPUs (AMD EPYC).", "Together these used 19 vCPU-minutes."]}}